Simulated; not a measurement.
{"reaction": "SiH3(GeH3) → SiH2 + GeH4", "what": "Reductive elimination of H–GeH3 from (germyl)silane, in the gas", "ligands": {"GeH3": "germyl"}, "about": "Each species is calculated as one uncharged molecule in vacuum, in its lowest form found, whatever its form in a real solid, liquid or vapour. Molecules are chosen to fill series, and some have never been made.", "series": ["Reductive elimination of H–X from SiH3X, in the gas"], "method": {"program": "The DFT code, in Gaussian basis sets, with all electrons and scalar relativity (X2C).", "structures": "Shapes, conformers and spins were searched with the learned potential OrbMol-v2. The lowest few of each spin were then relaxed in PBE0-D3(BJ), which also gave the harmonic vibrations. That used x2c-TZVPPall on C and H, and the energies' basis on other atoms.", "energies": "Single points on those structures, each with a search for lower electronic states, in x2c-TZVPPall (quadruple zeta from K on) with added diffuse functions, and with no counterpoise correction. Open shells are unrestricted, and so is a singlet where that lowers it. Each species has the spin that is lowest in ωB97M-V, which is the main method. ωB97M(2) is a double hybrid.", "CCSD(T)": "On restricted Hartree–Fock orbitals, in x2c-TZVPPall, plus MP2's change on going to x2c-QZVPPall with added diffuse functions. Hf to Hg instead have cc-pwCVTZ-PP and cc-pwCVQZ-PP, with core potentials. The valence is correlated, with any shells just under it, and the rest is frozen. It isn't extrapolated to a complete basis.", "thermal_terms": "An ideal gas at 1 bar, of rigid rotors with PBE0-D3(BJ)'s unscaled harmonic vibrations. The entropy of modes under about 100 cm⁻¹ is damped by Grimme's formula. Only one conformer counts, so entropies and free energies of floppy molecules are rough. All the methods share these terms, and the spin–orbit shift.", "charges_and_bond_orders": "Intrinsic charges and spin populations come from the DFT code's own form of intrinsic atomic orbitals, and bond orders are Wiberg–Mayer indices in similar orbitals.", "spin_orbit_coupling": "Only degenerate radicals' first-order lowering is counted, from their PBE0 orbitals, or for a free atom from the DFT code's built-in PBE atom."}, "check_against_measurements": "On 16 measured enthalpies of reductive elimination (of H2, CH4, SiH4 or a halogen, mostly from groups 13 and 14), ωB97M-V is off by a mean of 11 kJ/mol (3.7%), and passes the marks that were set beforehand. Its changes between like molecules are 14% off, and 16 of the 16 clear ones have the right sign. The other methods' mean errors are PBE0-D3(BJ) 2.6% on 17, r²SCAN-D4 5.1% on 17, ωB97M(2) 2.3%, CCSD(T) 2.1% on 17. Cases that the two ωB97M functionals were probably fitted to don't count for those.", "check_of_the_search": "Of 139 random reactions that were searched again, with 2.5 times the effort and other random starts, 0 of 263 species and 2 of 32 saddles came out over 4 kJ/mol lower. The largest fall in a barrier was 41 kJ/mol (13%). The reaction enthalpies moved by a mean of 0.1 kJ/mol (0.04%). That leaves out 1 whose repeat hadn't ended.", "products_less_reactants": {"enthalpy_at_298_K_kJ_per_mol": {"ωB97M-V": 233.3, "PBE0-D3(BJ)": 257.5, "r²SCAN-D4": 260.9, "ωB97M(2)": 238.6, "CCSD(T)": 237.4}, "agreement": "The 5 values agree on its sign. They span 28 kJ/mol, or 12% of ωB97M-V's.", "its_parts_kJ_per_mol": {"ωB97M-V electronic energy": 245.1, "spin–orbit shift": 0.0, "PBE0-D3(BJ) zero-point energy": -16.2, "heating to 298 K": 4.5}, "PBE0-D3(BJ)_entropy_at_298_K_J_per_mol_K": 133, "ωB97M-V_Gibbs_energy_at_1_bar_kJ_per_mol": {"298 K": 194, "500 K": 167, "700 K": 141}, "D3(BJ)_dispersion's_part_of_PBE0's_value_kJ_per_mol": 5.8}, "barrier": {"path": "One step, in the reactant's spin, in which a hydrogen moves from the centre to the ligand, which leaves. No other mechanism was searched, and one may be faster.", "search": "It's the lowest found in 16 tries with the learned potential OrbMol-v2, refined in ωB97M-V. It was followed downhill to both sides in ωB97M-V too.", "check_against_measurements": "A check on 9 measured activation energies (of β-hydride elimination from alkyls of B, Al and Ga, and of the decay of SiH4, Si2H6 and GeH4) missed its marks, as only 5 gave a saddle in PBE0. With ωB97M-V added for such saddles, 9 of the same cases give one, and ωB97M-V is off by a mean of 10 kJ/mol (6.3%), and most on Si2H6, whose saddle lies under its products. Its changes between like molecules are 83% off, and too few are clear for a verdict.", "notes": ["PBE0-D3(BJ) gave no saddle here that could be followed down to both sides, so for this barrier the structures and vibrations of the saddle and the reactants are ωB97M-V's.", "In enthalpy the saddle lies below the separate products, so parting those takes more than this barrier."], "from_the_separate_reactants_to_the_saddle_without_tunnelling": {"enthalpy_at_298_K_kJ_per_mol": {"ωB97M-V": 199.3, "PBE0-D3(BJ)": 193.1, "r²SCAN-D4": 193.1, "ωB97M(2)": 206.8, "CCSD(T)": 206.2}, "agreement": "The 5 values agree on its sign. They span 14 kJ/mol, or 7% of ωB97M-V's.", "its_parts_kJ_per_mol": {"ωB97M-V electronic energy": 207.1, "spin–orbit shift": 0.0, "ωB97M-V zero-point energy": -7.1, "heating to 298 K": -0.7}, "ωB97M-V_entropy_at_298_K_J_per_mol_K": 6, "ωB97M-V_Gibbs_energy_at_1_bar_kJ_per_mol": {"298 K": 197, "500 K": 197, "700 K": 196}, "D3(BJ)_dispersion's_part_of_PBE0's_value_kJ_per_mol": -0.4}, "saddle_in_ωB97M-V_with_PBE0's_charges_and_orders": {"imaginary_wavenumber_cm⁻¹": 400, "breaking": [{"bond": "Si–H", "length_Å": 1.659, "order": 0.61}, {"bond": "Si–Ge", "length_Å": 2.496, "order": 0.64}], "forming": [{"bond": "Ge–H", "length_Å": 1.784, "order": 0.37}], "moving_hydrogen's_intrinsic_charge_e": 0.0, "centre's_intrinsic_charge_e": 0.01, "atoms_Å": "Si 0.000 0.000 0.000; H -0.392 -1.187 -0.816; H 0.175 -0.575 1.367; H 1.489 -0.707 -0.190; Ge 2.226 0.799 -0.798; H 1.843 1.259 -2.191; H 2.455 1.926 0.189; H 3.509 -0.024 -0.898"}}, "rates": {"method": "Transition-state theory for this one path, with no tunnelling or recrossing. It's capped where the step or its reverse would outrun the collisions of hard spheres 5 Å across. It's the forward rate alone, in the high-pressure limit, so a small molecule at a reactor's pressure can be far slower, and a surface far faster. The rates aren't checked against measurements, and an error of 10 kJ/mol changes one 8-fold at 300 °C. The methods share their entropies, whose error can be tenfold too, and isn't in the spread.", "200 °C": {"log10_of_the_rate_per_s": {"ωB97M-V": -8.9, "PBE0-D3(BJ)": -11.6, "r²SCAN-D4": -12.0, "ωB97M(2)": -9.5, "CCSD(T)": -9.5}, "spread_across_methods_in_powers_of_ten": 3.0, "in_ωB97M-V": {"set_by": "the products' parting", "ΔH_kJ_per_mol": 232, "log10_of_the_prefactor_of_exp(−ΔH/RT)_per_s": 16.7}}, "300 °C": {"log10_of_the_rate_per_s": {"ωB97M-V": -4.8, "PBE0-D3(BJ)": -6.7, "r²SCAN-D4": -7.0, "ωB97M(2)": -5.5, "CCSD(T)": -5.5}, "spread_across_methods_in_powers_of_ten": 2.2, "in_ωB97M-V": {"set_by": "the saddle", "ΔH_kJ_per_mol": 198, "log10_of_the_prefactor_of_exp(−ΔH/RT)_per_s": 13.2}}, "400 °C": {"log10_of_the_rate_per_s": {"ωB97M-V": -2.1, "PBE0-D3(BJ)": -3.3, "r²SCAN-D4": -3.5, "ωB97M(2)": -2.7, "CCSD(T)": -2.6}, "spread_across_methods_in_powers_of_ten": 1.4, "in_ωB97M-V": {"set_by": "the saddle", "ΔH_kJ_per_mol": 197, "log10_of_the_prefactor_of_exp(−ΔH/RT)_per_s": 13.2}}}, "species": [{"species": "SiH3(GeH3)", "name": "(germyl)silane", "formula": "H6GeSi", "spin": "singlet", "starts_relaxed": {"by the learned potential": 16, "by DFT, until clearly higher": 3}, "in_PBE0-D3(BJ)": {"bonds_to_the_centre": [{"ligand": "H", "count": 3, "distances_Å": {"Si–H": 1.486}, "bond_order": 0.97, "relaxed_force_constant_N_per_m": 282, "ligand's_intrinsic_charge_e": -0.1}, {"ligand": "GeH3", "count": 1, "distances_Å": {"Si–Ge": 2.37}, "bond_order": 1.0, "relaxed_force_constant_N_per_m": 163, "ligand's_intrinsic_charge_e": -0.02}], "angles_degrees": {"Ge–Si–H": [110], "H–Si–H": [109]}, "centre's_charge_e": {"intrinsic": 0.33, "Bader": 2.16}, "dipole_moment_D": 0.09, "highest_filled_level_eV": -8.28, "orbital_gap_eV": 7.96, "zero_point_energy_kJ_per_mol": 124.5, "entropy_at_298_K_J_per_mol_K": 292, "strongest_harmonic_infrared_bands_[cm⁻¹,km/mol]": [[784, 364], [887, 139], [940, 90], [2146, 204], [2224, 202]], "atoms_Å": "Si 0.000 0.000 0.000; H -0.635 -0.917 -0.982; H -1.057 0.831 0.633; H 0.666 -0.811 1.052; Ge 1.585 1.388 -1.086; H 0.910 2.227 -2.171; H 2.244 2.338 -0.086; H 2.680 0.546 -1.741"}}, {"species": "SiH2", "name": "silylene", "formula": "H2Si", "spin": "singlet", "spins_tried": ["singlet", "triplet"], "starts_relaxed": {"by the learned potential": 14, "by DFT, until clearly higher": 6}, "in_PBE0-D3(BJ)": {"bonds_to_the_centre": [{"ligand": "H", "count": 2, "distances_Å": {"Si–H": 1.525}, "bond_order": 0.98, "relaxed_force_constant_N_per_m": 239, "ligand's_intrinsic_charge_e": -0.12}], "angles_degrees": {"H–Si–H": [91]}, "centre's_charge_e": {"intrinsic": 0.23, "Bader": 1.36}, "dipole_moment_D": 0.16, "highest_filled_level_eV": -6.89, "orbital_gap_eV": 3.77, "zero_point_energy_kJ_per_mol": 30.5, "entropy_at_298_K_J_per_mol_K": 208, "strongest_harmonic_infrared_bands_[cm⁻¹,km/mol]": [[1009, 74], [2042, 479]], "atoms_Å": "Si 0.000 0.000 0.000; H -1.239 -0.856 0.246; H 0.580 -1.053 -0.939"}}, {"species": "GeH4", "name": "germane", "formula": "H4Ge", "smiles": "[GeH4]", "spin": "singlet"}], "run_times": ["search over shapes, conformers and spins, with the learned potential OrbMol-v2, 3 runs (3 to 8 atoms): 11 to 23 s each on 4 vCPUs (AMD EPYC).", "PBE0-D3(BJ) relaxations and vibrations, in the DFT code, 3 runs (3 to 8 atoms): 23 to 148 s each on 4 vCPUs (AMD EPYC, Intel Xeon).", "single points in four functionals, with PBE0's charges and bond orders, in the DFT code, 5 runs (3 to 8 atoms): 11 to 44 s each on 4 vCPUs (AMD EPYC).", "CCSD(T) in a triple-zeta basis, and MP2 in a quadruple-zeta one, in the DFT code, 3 runs (8 atoms): 13 to 19 s each on 8 vCPUs (AMD EPYC).", "CCSD(T) in a triple-zeta basis, and MP2 in a quadruple-zeta one, in the DFT code, 2 runs (3 to 5 atoms): 5 to 12 s each on 4 vCPUs (AMD EPYC).", "search for the saddle point, with the learned potential OrbMol-v2 (8 atoms): 70 s on 4 vCPUs (AMD EPYC).", "PBE0-D3(BJ) saddle search and vibrations, in the DFT code (8 atoms): 299 s on 4 vCPUs (AMD EPYC).", "ωB97M-V saddle search, relaxations and vibrations, in the DFT code (8 atoms): 465 s on 4 vCPUs (AMD EPYC)."]}